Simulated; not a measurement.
{"formula": "Y6AuTe3S2", "space_group": "C2/m", "property": "orbital make-up of the electronic states", "method": {"name": "r²SCAN+rVV10, with Löwdin's projections of the states", "program": "our DFT code", "known_error": "In our tests on 61 crystals, our DFT code and VASP agreed within 0.05 eV on a centre and 1 point on a share nine times in ten, but another choice of orbitals often changes a share by 10 to 60% of itself, and typically moves a centre by 0.1 eV, or by 0.3 for an early metal's d and 0.7 for a metal's p."}, "notes": ["Our DFT code projects the states on free atoms' orbitals, made orthogonal by Löwdin's method, and our own script averages over energy, so counts and shares are approximate.", "A shell's centre is the mean energy of the middle 80% of its filled states, over all its element's atoms, and its marks are the means around their 10% and 90% points. Its count includes its share of the bonds, so a formally empty shell has one too.", "Energies are from the Fermi level, and states are counted down to −12 eV, or −17 for Y 4d, Te 5s, Te 5p and S 3p. A shell may have gaps between its marks, so its centre is a mean and needn't be a level. Weight in a distant band can pull a mark far out, and the centre too.", "Densities of states are of both spins, and are converged to about 5%, except beside narrow peaks and in dips. Those at the Fermi level are averaged over about 0.1 eV, so beside a steep edge they take in its tail.", "The rest of the states lies in shells that aren't named, such as most elements' outer s, or in no orbital, as between the atoms. Most metals' empty p shells aren't projected on, so their neighbours' counts and shares take in part of that weight.", "The d shell of Y is wide enough to take in part of the neighbours' states, so its weight in the filled states and at the Fermi level can be too high.", "These states are calculated without spin–orbit coupling, which would split Au 5d and Te 5p."], "structure": {"cell": {"a": 7.184, "b": 12.41, "c": 7.35, "beta": 108.88}, "sites": [["Y", "4i", 0.2624, 0, 0.7818], ["Y", "8j", 0.2396, 0.1673, 0.2181], ["Au", "2a", 0, 0, 0], ["Te", "2d", 0, 0.5, 0.5], ["Te", "4h", 0, 0.1677, 0.5], ["S", "4g", 0, 0.3341, 0]], "relaxed_in": "r²SCAN+rVV10", "starting_structure": "a calculated one from the Alexandria database"}, "values": {"filled_shells": {"Y 4d": {"electrons_per_atom": 2.2, "centre_eV": -3.15, "lower_mark_eV": null, "upper_mark_eV": -0.4}, "Au 5d": {"electrons_per_atom": 9.4, "centre_eV": -5.4, "lower_mark_eV": -5.7, "upper_mark_eV": -4.8}, "Te 5s": {"electrons_per_atom": 1.6, "centre_eV": -12.59, "lower_mark_eV": -12.9, "upper_mark_eV": -12.0}, "Te 5p": {"electrons_per_atom": 4.5, "centre_eV": -4.18, "lower_mark_eV": -5.7, "upper_mark_eV": -3.1}, "S 3p": {"electrons_per_atom": 4.7, "centre_eV": -5.29, "lower_mark_eV": -6.1, "upper_mark_eV": -4.2}}, "states_at_the_fermi_level_per_eV_per_atom": 0.39, "mean_states_per_eV_per_atom_in_ranges_from_the_fermi_level": {"−1.5 to 0 eV": 0.39, "−0.3 to 0 eV": 0.37, "0 to 0.3 eV": 0.42, "0 to 1.5 eV": 0.54}, "shares_at_the_fermi_level_percent": {"Y 4d": 77, "Te 5p": 6, "S 3p": 2, "Au 5d": 2, "the rest": 13}, "states_at_the_fermi_level_per_eV_per_atom_of_its_element": {"Y 4d": 0.6, "Au 5d": 0.074, "Te 5s": 0.006, "Te 5p": 0.096, "S 3p": 0.046}}, "ground_state": {"method": "r²SCAN+rVV10", "program": "our DFT code", "energy_above_hull_meV_per_atom": 30, "magnetic_order": "none"}, "notes_on_the_results": {"notes": ["Part of Y 4d lies far down, among the s bands, which pull its lower mark down to −8.6 eV, so that isn't given as a value.", "Within 1.5 eV of the Fermi level the density of states, per eV and atom and averaged over about 0.1 eV, is highest (0.92) at +1.40 eV. Unaveraged, it is under 0.002, as in a gap or a very light band, from about −2.63 to −1.23 eV."]}, "run_times": {"this_property": ["Our DFT code, r²SCAN+rVV10 single point with density of states (12 atoms, 180 k-points, 1,210-point k-mesh for the density of states): 62 s on 16 vCPUs (AMD EPYC)."]}}